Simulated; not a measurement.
{"formula": "CsCrH4", "space_group": "C2/m", "property": "electric field gradients and quadrupole couplings", "method": {"name": "r²SCAN", "program": "dft", "known_error": "In our tests on 74 crystals, none a known magnet or with a U, 83 quadrupole couplings lay typically 10% from the measured ones, but small ones can be far off, and in four salts with nearly degenerate d orbitals Fe's Mössbauer splittings were mostly 1.6 to 3 times too large."}, "notes": ["The gradients are for atoms at rest. Vzz is the tensor's principal value of largest size. A coupling is the size of eQVzz/h, for the isotope's tabulated quadrupole moment Q (Stone, IAEA, INDC(NDS)-0833, 2021). A site's number counts its element's sites in the structure's order.", "The gradients are those of the magnetic state, whose order, uneven filling of the orbitals or slight distortion can give a site a gradient or an asymmetry that the structure's symmetry forbids. Where it makes a site's atoms differ, the largest is given. An NQR line leaves out the hyperfine field of that order, which would split it.", "Our tests had no ²H.", "The remaining notes are on the crystal's structure and ground state.", "r²SCAN can choose the wrong magnetic order, or give one to a crystal that really has none."], "caution": "Some of these results are doubtful; see the notes after them.", "values": {"sites": {"Cs": {"Vzz_1e21_V_per_m2": 4.9, "asymmetry": 0.58, "isotope": "133Cs", "quadrupole_coupling_size_MHz": 0.407, "highest_NQR_line_MHz": 0.084}, "Cr": {"Vzz_1e21_V_per_m2": -2.39, "asymmetry": 0.95, "Vzz_axis": "at 89° to the line to its nearest atom, an H", "isotope": "53Cr", "quadrupole_coupling_size_MHz": 8.68, "highest_NQR_line_MHz": 4.95}, "H1": {"Vzz_1e21_V_per_m2": -0.64, "asymmetry": 0.58, "isotope": "2H", "quadrupole_coupling_size_MHz": 0.044, "highest_NQR_line_MHz": 0.039}, "H2": {"Vzz_1e21_V_per_m2": 0.86, "asymmetry": 0.06, "isotope": "2H", "quadrupole_coupling_size_MHz": 0.06, "highest_NQR_line_MHz": 0.046}, "H3": {"Vzz_1e21_V_per_m2": 0.68, "asymmetry": 0.29, "isotope": "2H", "quadrupole_coupling_size_MHz": 0.047, "highest_NQR_line_MHz": 0.039}}}, "structure": {"cell": {"a": 12.503, "b": 6.419, "c": 4.801, "beta": 104.6}, "sites": [["Cs", "4i", 0.1807, 0, 0.1477], ["Cr", "4i", 0.4651, 0, 0.7116], ["H", "4g", 0, 0.3191, 0], ["H", "4i", 0.3353, 0, 0.7388], ["H", "8j", 0.0854, 0.3365, 0.5694]], "relaxed_in": "r²SCAN", "starting_structure": "a calculated one from the Alexandria database"}, "ground_state": {"method": "r²SCAN", "program": "dft", "energy_above_hull_meV_per_atom": 32, "magnetic_order": "antiferromagnetic"}, "notes_on_the_results": {"notes": ["By Löwdin's projections, Cr's d orbitals hold 4.90 electrons, and dxy + dx²−y² − (dxz + dyz)/2 − dz² is +0.09, with z along the axis of Vzz. These counts move charge from anions to cations, so they compare only between sites with like neighbours, and to about 0.03 electron. A positive imbalance makes Vzz more positive, but uneven p orbitals, which aren't counted, often outweigh it.", "Where the asymmetry is near 1, Vzz's sign and axis say little.", "The remaining notes are on the crystal's structure and ground state.", "Without a U, the gap in r²SCAN of a compound with moments on an open d shell can be several times too narrow."]}, "run_times": {"this_property": ["r²SCAN single point with electric field gradients (12 atoms, 192 k-points, spin-polarised): 19 s on 16 vCPUs (Intel Xeon).", "r²SCAN single point (12 atoms, 192 k-points, spin-polarised): 27 s on 16 vCPUs (Intel Xeon).", "Together these used 12 vCPU-minutes."]}}